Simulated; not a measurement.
{"formula": "BaAg2SiTe3Se", "space_group": "Cm", "property": "relaxed structure and formation energy", "method": {"name": "r²SCAN+rVV10", "program": "dft"}, "notes": ["A learned potential took the relaxation's first steps, and DFT finished it. No distortion of lower symmetry was looked for, except any that an order of spins or orbitals brings, so the crystal may be unstable against one.", "The values with spin–orbit coupling rest on a further run, with no atom moved. All the others leave it out.", "The hull is built from a list of measured and predicted phases of these elements, in the same method. Most of those were relaxed by a learned potential and then loosely by DFT, which in a few left the potential's cell as it was.", "In our tests the cohesive energies of 22 transition metals missed by 0.4 eV per atom on average, and a compound carries its elements' errors in proportion.", "A label such as Te1 counts that element's sites, in the structure's order.", "Our list of phases has no other structure of this formula, so none was compared.", "r²SCAN+rVV10 puts Cu's and Ag's filled d levels too high, so such a compound's gap is typically 0.6 to 1.1 eV too narrow, and can close."], "caution": "Some of these results are doubtful; see the notes after them.", "values": {"formation_energy_eV_per_atom": -0.678, "energy_above_hull_meV_per_atom": 38, "cohesive_energy_eV_per_atom": 3.63, "band_gap_eV": 0.54, "gap_is_direct": true, "least_direct_gap_eV": 0.54, "density_g_per_cm3": 5.82, "volume_Å3_per_atom": 30.04, "magnetic_order": "none", "formation_energy_with_spin_orbit_eV_per_atom": -0.671, "band_gap_with_spin_orbit_eV": 0.55, "least_direct_gap_with_spin_orbit_eV": 0.55, "dimensions_of_bonding": 3, "is_polar": true, "nearest_neighbours_Å": {"Si–Se": 2.27, "Si–Te": 2.51, "Ag–Se": 2.77, "Ba–Se": 3.43}, "neighbours": {"Ag": "1 Se at 2.77 Å and 3 Te (2 at 2.81 and 1 at 2.88 Å) [AgSeTe₃, with angles of 93 to 150°]", "Ba": "2 Se at 3.43 and 3.66 Å and 6 Te (3 at 3.53, 1 at 3.55 and 2 at 3.63 Å) [BaSe₂Te₆ triangular dodecahedron]", "Si": "1 Se at 2.27 Å and 3 Te at 2.51 Å [SiSeTe₃ tetrahedron, angles 106 to 113°]", "Te1": "1 Si at 2.51 Å, 2 Ag at 2.88 Å and 2 Ba at 3.53 and 3.55 Å", "Te2": "1 Si at 2.51 Å, 2 Ag at 2.81 Å and 2 Ba at 3.53 and 3.63 Å", "Se": "1 Si at 2.27 Å, 2 Ag at 2.77 Å and 2 Ba at 3.43 and 3.66 Å"}, "lowest_mixture_of_other_formulas": [{"formula": "Ag8SiTe6", "space_group": "Pmn2_1", "share_of_atoms": 0.469, "formation_energy_eV_per_atom": -0.085, "structure_is_from": "Alexandria"}, {"formula": "Ba2SiTe2Se2", "space_group": "P2_1/m", "share_of_atoms": 0.438, "formation_energy_eV_per_atom": -1.529, "structure_is_from": "OQMD"}, {"formula": "SiTe2", "space_group": "P2_1/c", "share_of_atoms": 0.094, "formation_energy_eV_per_atom": -0.082, "structure_is_by_analogy": true}], "energy_above_that_mixture_meV_per_atom": 38}, "structure": {"cell": {"a": 8.71, "b": 10.627, "c": 6.682, "beta": 129}, "sites": [["Ag", "4b", 0, 0.2455, 0], ["Ba", "2a", 0.4704, 0, 0.4631], ["Si", "2a", 0.9923, 0, 0.5172], ["Te", "2a", 0.6442, 0, 0.1039], ["Te", "4b", 0.1497, 0.1951, 0.5064], ["Se", "2a", 0.0096, 0, 0.8706]], "relaxed_in": "r²SCAN+rVV10", "before_relaxation": {"source": "a calculated one from the Open Quantum Materials Database", "space_group": "Cm", "cell": {"a": 8.854, "b": 10.71, "c": 6.809, "beta": 129.73}, "sites": [["Ag", "4b", 0, 0.2443, 0], ["Ba", "2a", 0.4814, 0, 0.487], ["Si", "2a", 0.9962, 0, 0.5253], ["Te", "2a", 0.642, 0, 0.1197], ["Te", "4b", 0.1499, 0.1943, 0.5059], ["Se", "2a", 0.0223, 0, 0.883]]}}, "notes_on_the_results": {"notes": ["With a gap as narrow as this crystal's, r²SCAN+rVV10 can put the wrong valley lowest, as it does in Ge.", "Through its 3 Te and 1 Se, Ag shares edges with 4 Ba, and corners with 4 Ag (Ag–Te/Se–Ag 135 to 141°) and 4 Si. Through its 6 Te and 2 Se, Ba shares edges with 8 Ag and 2 Si, and corners with 8 Ba and 4 Si. Through its 3 Te and 1 Se, Si shares edges with 2 Ba, and corners with 8 Ag and 4 Ba.", "The formation energy is relative to fcc Ag, bcc Ba, diamond Si, trigonal Te and trigonal Se.", "No moments survive from a start with parallel spins.", "The band gap is direct, at the zone-boundary point k = (1, 0, −0.5). Here k is in the reciprocal axes of the conventional cell."], "on_the_method": {"known_error": "On compounds with a large volume per atom in our tests, it missed measured formation enthalpies by 0.06 eV per atom and volumes by 1.7% on average. Its competing phases and elements may have used any of our builds. Put on one zero, their energies agreed within 0.13 meV per atom in nine of ten, but about one magnetic run in fifty ended in another state."}}, "run_times": {"relaxation_and_ground_state": ["The learned potential PET-MAD, first guess at the structure, which DFT may not use (8 atoms): 16 s on 4 vCPUs (AMD EPYC).", "r²SCAN+rVV10 single point, 4 runs (8 atoms): from 14 s (45 k-points, spin-polarised) to 23 s (192 k-points) on 4 vCPUs (AMD EPYC), summing to 73 s.", "r²SCAN+rVV10 relaxation (8 atoms, 72 k-points, 7 steps): 16 s on 16 vCPUs (AMD EPYC).", "r²SCAN+rVV10 single point with band energies (8 atoms, 90 k-points, bands at 161 k-points): 21 s on 16 vCPUs (AMD EPYC).", "r²SCAN+rVV10 single point with band energies, 2 runs (8 atoms, 90 k-points): 16 s (bands at 17 k-points) and 22 s (bands at 16 k-points) on 4 vCPUs (AMD EPYC).", "r²SCAN+rVV10+SOC single point with band energies (8 atoms, 60 k-points, bands at 9 k-points): 18 s on 16 vCPUs (AMD EPYC).", "Together these used 23 vCPU-minutes."]}}